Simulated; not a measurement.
{"formula": "Ag2GaAlTe4", "space_group": "I-4", "property": "electronic permittivity and Born charges", "method": {"name": "HSE06 perturbation theory, with the ions held, on the structure from r²SCAN+rVV10", "program": "dft", "known_error": "In our tests of HSE06 on 19 crystals without moments, the electronic permittivity was typically 2% from the measured one, and at worst 35% too low."}, "notes": ["The structure's stability wasn't tested in HSE06.", "The values leave out spin–orbit coupling.", "The remaining notes are on the crystal's structure and ground state.", "r²SCAN+rVV10 puts Cu's and Ag's filled d levels too high, so such a compound's gap is typically 0.6 to 1.1 eV too narrow, and can close.", "With spin–orbit coupling a gap in r²SCAN+rVV10 is usually too narrow, so it needn't be nearer the real one than the gap without."], "caution": "Some of these results are doubtful; see the notes after them.", "structure": {"cell": {"a": 6.338, "c": 12.03}, "sites": [["Ag", "2a", 0, 0, 0], ["Ag", "2c", 0, 0.5, 0.25], ["Ga", "2b", 0, 0, 0.5], ["Al", "2d", 0, 0.5, 0.75], ["Te", "8g", 0.2304, 0.25, 0.6254]], "relaxed_in": "r²SCAN+rVV10", "starting_structure": "a calculated one from the Open Quantum Materials Database"}, "values": {"electronic_permittivity": null, "refractive_index": null, "principal_refractive_indices": null, "birefringence": null, "reflectance_below_the_gap": null, "electronic_polarisability_Å3_per_formula_unit": null, "electronic_permittivity_tensor": null, "born_charges_e": null}, "ground_state": {"method": "r²SCAN+rVV10", "program": "dft", "energy_above_hull_meV_per_atom": 1, "magnetic_order": "none"}, "notes_on_the_results": {"notes": ["The numbers that follow are only as calculated, and are too unsure to count as results. The response to a field didn't converge with the k-points of our usual mesh, and no finer one was run.", "Electronic permittivity ε∞, with the ions held: 7.42 in the plane of a and b and 7.35 along c, with a mean of 7.40. Well below the gap and above the vibrations, the mean gives a refractive index of 2.720, and the birefringence is 0.014, with the lower index for a field along c.", "Born charges in e, as means over directions: Ag1 +1.08, Ag2 +1.06, Ga +2.63, Al +2.45, Te −1.80 (principal values −2.46, −1.63 and −1.31).", "Where the gap without exact exchange is narrow or closed, as it is here, HSE06's electronic permittivity can be far off."]}, "run_times": {"this_property": ["HSE06 single point (8 atoms, 32 k-points): 30 s on 16 vCPUs (AMD EPYC).", "HSE06 DFPT permittivity and Born charges with their ground state (8 atoms, 32 k-points): 8.1 min on 16 vCPUs (AMD EPYC).", "Together these used 2.3 vCPU-hours."]}}